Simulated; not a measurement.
{"formula": "MnSnS2", "space_group": "R-3m", "property": "magnetic moments under pressure", "method": {"name": "r²SCAN, from cells of slightly less and more volume with the shape and atoms relaxed, at 0 K", "program": "dft", "known_error": "In our tests of r²SCAN on three strongly magnetic metals, the net moment's fall with pressure was within 12% of the measured one in two of them, but three times too small in YFe₂, and in 29 crystals whose d ln m/d ln V was 1 or more, another meta-GGA found no magnetic order in half, and typically differed by a factor of two in the rest."}, "notes": ["The values leave out spin–orbit coupling.", "The remaining notes are on the crystal's structure and ground state.", "Without a U, r²SCAN can turn an insulating sulfide or selenide with moments into a metal, as r²SCAN did GaV₄S₈ in our tests, though most such metals had no gap in HSE06 either.", "r²SCAN can give a metal moments that are too large, or that the real one lacks, and can choose the wrong order."], "structure": {"cell": {"a": 3.46, "c": 24.651}, "sites": [["Mn", "3a", 0, 0, 0], ["Sn", "3b", 0, 0, 0.5], ["S", "6c", 0, 0, 0.3877]], "relaxed_in": "r²SCAN", "starting_structure": "a calculated one from the Alexandria database"}, "values": {"log_moment_slope_with_log_volume": 0.59, "hydrostatic_bulk_modulus_GPa": 59.3}, "ground_state": {"method": "r²SCAN", "program": "dft", "energy_above_hull_meV_per_atom": 195, "magnetic_order": "ferromagnetic"}, "notes_on_the_results": {"notes": ["With 2% less and more volume (steps of 0.02 in ln V), and the shape and atoms relaxed, in the same magnetic order, the pressure changes by +1.23 and −1.14 GPa, which is a bulk modulus of 59.3 GPa. Each 1% of volume changes a by 0.39% and c by 0.21%.", "The integral of the spin density's size, which is 1.04 μB per atom, changes by −1.19% when squeezed and by +1.17% when stretched, so d ln m/d ln V is 0.59. The net moment changes by −0.009 and +0.007 μB per formula unit."]}, "run_times": {"this_property": ["r²SCAN relaxation in a fixed cell, 5 runs (4 atoms, 3,136 k-points, spin-polarised): from 8 s to 16 s (both of those: 1 step) on 16 vCPUs, summing to 64 s."]}}